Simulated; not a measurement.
{"property": "XPS core-level shifts at a defect", "host": "β-Ga₂O₃", "formula": "Ga2O3", "space_group": "C2/m", "defect": "F on a site of O", "symbol": "F_O(+1)", "charge": 1, "series": ["Core-level shifts of the host's atoms around a guest on a site of O in β-Ga₂O₃"], "method": "Every value is calculated by DFT, and not measured, in the plane-wave PAW program VASP 6.6.1. The cell has 170 sites, on a lattice from r²SCAN in our DFT code, with one mean-value k-point, a cutoff of 410 eV, a finer grid for the density than usual and the PAW files F, Ga_d_GW and O. The start is the lowest state of this charge in an earlier search of many sites, shapes and spins, in r²SCAN and HSE06. Its relaxation is in the meta-GGA r²SCAN, as a closed shell. That state's bonds, charges and core levels are used to choose at most three atoms, within 5.5 Å of the defect. On that structure, r²SCAN, the screened hybrid HSE06 and the GGA PBEsol give each one's binding energy as the difference of two total energies (ΔSCF), without and with a whole core hole. Its electron leaves the cell, the valence electrons relax, and the atoms and the other core electrons are held. The hole has no spin, and there is no spin–orbit coupling. Such an energy holds a constant of the PAW file, so only its shift is given, from a reference in the same supercell. Our own code aligns each cell with the perfect one by its far atoms' core levels, and takes out the potential of a charged defect's images, as Kumagai and Oba's point charges (Phys. Rev. B 89, 195205) in the crystal's calculated static permittivity. Bader charges are from critic2, with the smooth valence density summed in the whole density's basins, so they can differ from all-electron ones. The warm-ups start from neutral atoms' density, which in a charged cell draws a harmless warning from VASP's mixer (BRMIX).", "definitions": "A positive shift is to a higher binding energy. It's that between two peaks of one sample, with one Fermi level, in the limit of few defects. A defect that moves the Fermi level also moves all the peaks together, which isn't counted. A charged defect's own potential is counted, with no screening by free carriers or by a nearby defect of the other sign. The initial-state part is from the Kohn–Sham core level in the ground state, and the screening part is the rest, which is negative where the electrons screen the hole better than at the reference. The final state is the one that an SCF with a closed shell reached, and there are no satellites, widths or intensities. Few atoms lie beside a dilute defect, so a shift doesn't show that its peak could be seen. A small v is a vacancy.", "lab_check": "This method missed its lab check, whose mark was a mean miss of 25%. On 36 shifts of a host's atom with one or two known bonds changed, r²SCAN's mean miss was 0.63 eV, or 56% of the measured shifts' mean size (59% in HSE06 and 52% in PBEsol). Of the 34 that were measured at 0.3 eV or more, it gave 33 the right sign and 1 almost no shift, but it gave the smaller shift of Si–H in silicon the wrong sign. All are lines of O, C, Si, Ge or As, so no metal's line was checked, and none was measured at a lone defect in a bulk crystal. They are of the same bond at a surface, at an interface or in a film, where its strain, screening and charge differ. Our shift was too large in 13 of the 14 where our defect was charged (mostly O–H), and too small in 15 of the 22 where it was neutral. On 6 shifts between two forms of a guest, mostly in heavily doped or implanted samples, r²SCAN's mean miss was 2.55 eV (89%), with every sign right. Most of that miss is from two shifts in SiO₂ between forms of opposite charge, which it made about 2.5 times too large.", "known_error": "In our tests in r²SCAN, a cell about twice as large moved 35 shifts at 16 charged defects by a mean 0.02 eV (1.5% of their mean size) and at most 0.08, and 12 shifts at 6 neutral ones by a mean 0.04 eV (6%) and at most 0.15, at a deep defect in silicon. A cutoff of 600 eV with harder PAW files for the light elements moved 20 shifts by a mean 0.01 eV (0.7%). Like atoms' core levels in the perfect cells differ by up to 0.04 eV, and mostly by under 0.01, so a shift of under 0.1 eV means little. Searching 61 defects again, with three times the random moves, found a lower state at 7 of their 183 stable charges (4%).", "notes": ["F's own line isn't given, as this defect is the reference for F's other forms in this crystal."], "lines": [{"line": "Ga 2p", "atom": "Ga2", "which": "the Ga whose bonds the defect changes most, or one of several such, which is on or near a site of its own, 1.9 Å from the nearest part of the defect", "neighbours_in_r²SCAN": "3 O at 1.80 to 1.82 Å and 1 F at 1.93 Å", "Bader_charge_in_r²SCAN_e": 1.94, "against": "the line of Ga on the same kind of site in the perfect crystal", "shift_eV": {"r²SCAN": 1.0, "HSE06": 1.02, "PBEsol": 0.93}, "shift_from_the_mean_line_of_all_its_sites_eV": {"r²SCAN": 1.04, "HSE06": 1.07, "PBEsol": 0.99}, "agreement_between_methods": "The three methods agree on the sign. They span 0.09 eV, or 9% of their mean size.", "parts_in_r²SCAN_eV": {"initial_state": 0.91, "screening": 0.09}, "alignment_and_images_included_in_r²SCAN_eV": 0.29, "reference_sites_in_r²SCAN": [{"is_this_atom's": true, "share": 0.5, "neighbours": "4 O at 1.84 to 1.87 Å", "Bader_charge_e": 1.91, "shift_from_the_mean_eV": 0.04}, {"share": 0.5, "neighbours": "6 O at 1.94 to 2.08 Å", "Bader_charge_e": 2.0, "shift_from_the_mean_eV": -0.04}]}, {"line": "O 1s", "atom": "O5", "which": "of the O at and around the defect, the one with the largest initial-state shift, which is on or near a site of its own, 2.7 Å from the nearest part of the defect", "neighbours_in_r²SCAN": "4 Ga at 1.90 to 2.06 Å", "Bader_charge_in_r²SCAN_e": -1.3, "against": "the line of O on the same kind of site in the perfect crystal", "shift_eV": {"r²SCAN": 0.65, "HSE06": 0.66, "PBEsol": 0.62}, "shift_from_the_mean_line_of_all_its_sites_eV": {"r²SCAN": 0.75, "HSE06": 0.76, "PBEsol": 0.73}, "agreement_between_methods": "The three methods agree on the sign. They span 0.04 eV, or 6% of their mean size.", "parts_in_r²SCAN_eV": {"initial_state": 0.67, "screening": -0.02}, "alignment_and_images_included_in_r²SCAN_eV": 0.28, "reference_sites_in_r²SCAN": [{"is_this_atom's": true, "share": 0.33, "neighbours": "4 Ga at 1.87 to 2.08 Å", "Bader_charge_e": -1.31, "shift_from_the_mean_eV": 0.1}, {"share": 0.33, "neighbours": "3 Ga at 1.84 to 1.94 Å", "Bader_charge_e": -1.3, "shift_from_the_mean_eV": 0.12}, {"share": 0.33, "neighbours": "3 Ga at 1.84 to 1.94 Å", "Bader_charge_e": -1.3, "shift_from_the_mean_eV": -0.22}]}], "structure_in_r²SCAN": {"shape": "One F lies on a 3-fold site of O, with 3 Ga at 1.93 to 2.18 Å. The site of O that holds F is of kind 3 of 3, which has 3 Ga at 1.84 to 1.94 Å in the perfect crystal.", "largest_force_eV_per_Å": 0.02, "triplet_above_the_closed_shell_at_this_structure_and_k_point_eV": 3.58, "nearest_and_most_shifted_atoms": {"columns": "atom, x, y and z (Å from the defect's middle), Bader charge (e), and initial-state shift (eV; Ga 2p and O 1s) from its own site in the perfect crystal, or for one of the defect's own atoms from its reference", "rows": ["F1 0.000 0.000 0.000 -0.79 –", "Ga2 -0.528 0.001 -1.855 +1.94 +0.91", "Ga3 -0.391 -1.623 1.395 +2.00 +0.75", "Ga4 -0.391 1.624 1.395 +2.00 +0.75", "O5 -0.536 0.002 2.609 -1.30 +0.67", "O6 -2.230 -1.511 0.916 -1.29 +0.49", "O7 -2.231 1.512 0.919 -1.29 +0.49", "O8 -1.469 1.537 -1.916 -1.29 +0.53", "O9 1.505 -1.493 1.927 -1.30 +0.43", "O10 -1.469 -1.534 -1.924 -1.29 +0.53", "O11 1.507 1.499 1.927 -1.30 +0.45", "O12 2.378 1.507 -1.123 -1.30 +0.31", "O13 2.380 -1.508 -1.122 -1.30 +0.30", "O14 -0.001 -3.033 0.140 -1.29 +0.39", "O15 -0.001 3.036 0.141 -1.29 +0.39", "O16 0.888 -0.002 -2.999 -1.30 +0.47"]}, "primitive_cell_Å": ["0.0000 3.0398 0.0000", "-1.3888 0.0000 5.6410", "6.1283 -1.5199 0.0022"], "supercell_matrix": [[-2, -2, -1], [-4, 1, 0], [1, -1, -2]], "nearest_image_Å": 12.6}, "run_times": ["r²SCAN relaxation in VASP, with core levels and a triplet's single point (170 atoms): 1,823 s on 16 vCPUs (AMD EPYC).", "r²SCAN relaxation of the perfect cell in VASP, with core levels (170 atoms): 1,010 s on 16 vCPUs (AMD EPYC).", "r²SCAN single point in VASP, and its Bader charges in critic2, 2 runs (170 atoms): 459 to 614 s each on 16 vCPUs (AMD EPYC, Intel Xeon).", "r²SCAN single points without a core hole and with each, in VASP, from a semilocal warm-up, 3 runs (170 atoms): 1,488 to 2,180 s each on 16 vCPUs (AMD EPYC).", "HSE06 single point without a core hole, in VASP, from a semilocal warm-up, 2 runs (170 atoms): 2,408 to 2,837 s each on 16 vCPUs (AMD EPYC, Intel Xeon).", "HSE06 single point with a core hole, in VASP, from a semilocal warm-up, 7 runs (170 atoms): 2,048 to 3,874 s each on 16 vCPUs (AMD EPYC, Intel Xeon).", "PBEsol single points without a core hole and with each, in VASP, from a semilocal warm-up, 3 runs (170 atoms): 561 to 742 s each on 16 vCPUs (AMD EPYC, Intel Xeon).", "PBEsol single point without a core hole, in VASP, from a semilocal warm-up (170 atoms): 371 s on 16 vCPUs (AMD EPYC)."]}